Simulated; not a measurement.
{"title": "Diffusion of Sb through CsCl-type RuSi, by Si vacancies", "series": ["Guests in CsCl-type RuSi, on the Si site", "Sb in silicides, on a non-metal's site"], "method": "Plane-wave PAW DFT in our DFT code, in a neutral periodic cell of the ideal crystal, of fixed size, at 0 K, with no zero-point energy or spin–orbit coupling. The learned potential PET-OMat-S 1.0 proposed starting structures, and gives none of the values. r²SCAN relaxed them with quicker settings: a 2×2×2 k-mesh, a smearing of 0.2 eV, coarser grids, larger cores for a host's late metals, and plane waves that fade out around 390 eV. r²SCAN's energies are single points at those structures, on a 6×6×6 mesh (interpolated from a coarser one) with that cutoff at 450 eV and a search for lower electronic and magnetic states, and are extrapolated from a smearing of 0.1 eV to none. PBEsol, RPBE and optB86b-vdW gave single points on the coarse mesh, with spin only where r²SCAN has moments and with those structures stretched to each one's own lattice, and take r²SCAN's correction for the mesh.", "search": "The potential found 7 forms and tried 53 paths between them. r²SCAN then made 8 relaxations, screened the saddles that could matter by single points, and made 2 climbing-image elastic bands, from bent starts. No saddle's vibrations were calculated. The search allows one vacancy, within 5.3 Å of the guest, and at most one host atom on a wrong site, so it leaves out clusters of vacancies. This is diffusion through the perfect lattice, while in a real film grain boundaries are often much faster.", "definitions": "The migration barrier is the highest saddle of the lowest path found on which the guest can travel without end, over the defect's lowest form. The pair has to travel as a whole, so the vacancy must also get round the guest, or leave it and come back. A binding energy is positive where the two attract. The activation energies are the highest saddle over the lone guest on its site, with and without the cost of making the vacancy, and hold at low temperature while few guests are paired. But where a vacancy costs less than the binding energy, most guests on these sites are paired in equilibrium, so the one with equilibrium vacancies counts from the pair, and equals the migration barrier. Clusters aren't allowed for. A guest that prefers another sort of site has to pay that difference too. A removed host atom goes to a reservoir at either of two limits. Each is where the host meets that pure element (hexagonal close-packed Ru; diamond-cubic Si) or, if that comes first, where the other element's vacancies cost nothing. Each method has its own limits, which are named as in r²SCAN. These are outer bounds, which ignore antisites, the host's other compounds and any that the guest would form. A relaxation volume is by how much the defect would swell a free crystal, and directions are on the conventional cell's three axes.", "known_errors": "Against measurements, the main method's activation energies with equilibrium vacancies, taken at a pure element's chemical potential or midway between the two and not at these records' narrower limits, were 51% off on average (2.25 eV, and at worst 101% too high, for Mo in MoSi₂) for 10 cases in TiC, ZrC, NbC, NiAl, MoSi₂, TiSi₂, CoSi₂ and TiN, and 9 were too high. That misses our mark for the values. The other functionals erred alike. The cell's size and the search's limits explain a part. The rest, which wasn't tested, is probably that real samples are off stoichiometry, and diffuse by clusters of defects or along boundaries. So diffusion in a real film may be many decades faster. The barrier wasn't checked apart from the other terms. In tests, a final mesh 1.6 times as dense moved 9 barriers by 0.01 eV on average (0.4% of their size, and 0.03 eV at most), and 21 vacancies' formation energies by 0.03 eV on average (1.4% of their size, and 0.13 eV at most). Cells of twice the size moved 14 barriers by 0.09 eV on average (3.0% of their size, and 0.39 eV at most), and 12 vacancies' formation energies by 0.07 eV on average (2.3% of their size, and 0.29 eV at most). VASP in our DFT code's place moved 7 barriers by 0.01 eV on average (0.3% of their size, and 0.02 eV at most), and 4 vacancies' formation energies by 0.01 eV on average (0.3% of their size, and 0.02 eV at most). The search can miss a lower path or form. Of 53 routes that a test searched again, twice as hard and with other potentials, 4 ended with a saddle or a resting form over 0.1 eV lower, and 2 with one that much higher, by up to 23% of the barrier. Binding energies are less sure in proportion. The denser mesh moved 7 of them by 0.03 eV on average (9% of their size, and 0.06 eV at most), and the larger cells moved 10 by 0.04 eV (10%, and 0.14 eV at most).", "host": {"name": "CsCl-type RuSi", "structure": "CsCl type", "space_group": "Pm-3m (221)", "r²SCAN lattice constants, Å": [2.914, 2.914, 2.914], "r²SCAN bulk modulus, GPa": 279, "supercell": "108 sites, at least 12.36 Å from their images", "formation energy, eV per atom": {"r²SCAN": -0.65, "PBEsol": -0.71, "RPBE": -0.6, "optB86b-vdW": -0.59}, "r²SCAN mean Bader charges, e": {"Ru": -0.78, "Si": 0.78}, "r²SCAN chemical potentials, in eV from the pure elements'": {"Si-rich": {"Ru": -1.3, "Si": 0.0}}}, "values": {"migration barrier, eV": {"r²SCAN": 2.83, "PBEsol": 2.78, "RPBE": 2.53, "optB86b-vdW": 2.57}, "vacancy's formation energy, eV": {"against pure Si": {"PBEsol": 0.92, "RPBE": 0.47, "optB86b-vdW": 0.6}, "Ru-rich (where Si vacancies cost nothing)": {"r²SCAN": 0.0, "PBEsol": 0.0, "RPBE": 0.0, "optB86b-vdW": 0.0}, "Si-rich": {"PBEsol": 0.92, "RPBE": 0.47, "optB86b-vdW": 0.6}}, "activation energy with equilibrium vacancies, eV": {"Ru-rich (where Si vacancies cost nothing)": {"r²SCAN": 2.83, "PBEsol": 2.78, "RPBE": 2.53, "optB86b-vdW": 2.57}, "Si-rich": {"r²SCAN": 2.83, "PBEsol": 3.17, "RPBE": 2.53, "optB86b-vdW": 2.66}}, "binding energy of the lowest pair, eV": {"r²SCAN": 0.57, "PBEsol": 0.53, "RPBE": 0.51, "optB86b-vdW": 0.51}, "activation energy at a fixed concentration of vacancies, eV": {"r²SCAN": 2.26, "PBEsol": 2.25, "RPBE": 2.03, "optB86b-vdW": 2.06}, "r²SCAN binding energy of a pair 5.05 Å apart, partly with the quicker settings, eV": 0.19, "the path's highest hop that moves the guest": {"in which": "the guest moves 2.69 Å", "its top over the lowest pair, eV": {"r²SCAN": 2.83, "PBEsol": 2.78, "RPBE": 2.53, "optB86b-vdW": 2.57}}, "directions": "That barrier is for travel in all three dimensions."}, "rates": {"about": "Each is log₁₀ of a rate in s⁻¹, as ν exp(−E/kT) with that functional's energy. ν is 3.9 THz, the frequency in a sine-shaped well of the limiting hop's r²SCAN height, length and mass. That leaves out the entropy and the number of equivalent hops, which can add two or more decades, and an error of 0.1 eV is 0.75 decades at 400 °C.", "one pair's passages over the highest saddle": {"100 °C": {"r²SCAN": -25.6, "PBEsol": -24.9, "RPBE": -21.6, "optB86b-vdW": -22.1}, "400 °C": {"r²SCAN": -8.6, "PBEsol": -8.2, "RPBE": -6.4, "optB86b-vdW": -6.6}, "800 °C": {"r²SCAN": -0.7, "PBEsol": -0.5, "RPBE": 0.7, "optB86b-vdW": 0.5}}}, "the lowest form, in r²SCAN": {"form": "The guest is on a site of Si, 0.11 Å from its centre. Empty site: Si (2.8 Å from the guest).", "guest's nearest atoms' distances, Å": {"Ru": [2.57, 2.57, 2.57, 2.57, 2.64, 2.64, 2.64, 2.64], "Si": [2.98, 2.98, 2.98, 2.98, 3.07]}, "guest's Bader charge, e": 0.63, "guest's Bader volume, Å³": 14.5, "guest's moment, μB": 0.0, "relaxation volume, Å³": 3.6, "atoms around the guest (x y z from it, Å)": "Ru -1.54 -1.35 -1.54; Ru 1.54 -1.35 1.54; Ru 1.54 -1.35 -1.54; Ru -1.54 -1.35 1.54; Ru -1.49 1.61 -1.48; Ru 1.49 1.61 -1.48; Ru -1.49 1.60 1.49; Ru 1.49 1.61 1.49; Si 0.00 0.10 -2.97; Si 2.97 0.10 0.00; Si -2.97 0.10 0.00; Si 0.00 0.10 2.98; Si 0.00 3.07 0.00"}, "the highest saddle, in r²SCAN": {"on a hop in which": "the guest moves 2.69 Å", "guest's nearest atoms' distances, Å": {"Ru": [2.37, 2.37, 2.43, 2.43], "Si": [2.99, 2.99]}, "guest's Bader charge, e": 0.69, "guest's Bader volume, Å³": 16.9, "guest's moment, μB": 0.0, "relaxation volume, Å³": 10.5, "atoms around the guest (x y z from it, Å)": "Ru 1.43 0.00 -1.89; Ru 1.43 0.00 1.89; Ru -1.79 0.00 1.64; Ru -1.79 0.00 -1.64; Si 2.64 -1.39 0.00; Si 2.64 1.39 0.00; Si -0.20 1.50 2.95; Si -0.20 -1.50 2.96; Si -0.20 1.50 -2.96; Si -0.20 -1.50 -2.96; Si -3.06 1.47 0.00; Si -3.06 -1.47 0.00"}, "path": {"about": "Energies here are r²SCAN's with the quicker settings, over form A, which is the lowest with the final ones. These hops can be repeated without end, and each round advances the guest by 2.06 Å along [1 -1 0] on average.", "forms": {"A": {"energy, eV": 0.0, "form": "The guest is on a site of Si, 0.11 Å from its centre. Empty site: Si (2.8 Å from the guest)."}, "B": {"energy, eV": 0.38, "form": "The guest is on a site of Si, 0.01 Å from its centre. Empty site: Si (4.1 Å from the guest)."}}, "hops": [{"from": "A", "to": "B", "in which": "an atom of Si moves 2.73 Å", "top, eV": 1.94}, {"from": "B", "to": "A", "in which": "an atom of Si moves 2.73 Å", "top, eV": 1.94}, {"from": "A", "to": "A", "in which": "the guest moves 2.69 Å", "top, eV": 2.73}]}, "run_times": ["r²SCAN relaxation of the perfect supercell, in our DFT code (108 atoms): 90 s on 16 vCPUs (Intel Xeon).", "r²SCAN single points at the full cutoff, on the fine mesh with a search for lower electronic states, and on the coarse mesh, in our DFT code, 5 runs (107 to 108 atoms): 40 to 45 s each on one H100.", "single points in PBEsol, RPBE, optB86b-vdW, in our DFT code, 4 runs (107 to 108 atoms): 11 to 15 s each on one H100.", "relaxations of a reference crystal or molecule in each functional, in our DFT code, 8 runs (2 to 8 atoms): 6 to 57 s each on 8 vCPUs (AMD EPYC).", "a search for forms and paths with the learned potential PET-OMat-S 1.0, which only proposes structures (107 atoms): 420 s on 8 vCPUs (Intel Xeon).", "a stretch of the search for the lowest path, which is many r²SCAN relaxations and elastic bands, in our DFT code (107 atoms): 90 s on one H100.", "a search for single sites' forms with the learned potential PET-OMat-S 1.0, which only proposes structures, 2 runs (107 to 108 atoms): 36 to 144 s each on 4 vCPUs (Intel Xeon).", "r²SCAN relaxations of one site, in our DFT code, 2 runs (107 to 108 atoms): 57 to 81 s each on 8 vCPUs (AMD EPYC, AMD EPYC 9755)."]}